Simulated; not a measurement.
{"step": "AlH(CH3)2* → AlH(CH3)* + CH3*", "covered_by": "Ir*, 16 in the cell, or 15.6 a nm²", "face": "IrAl(110)", "about": "Part of a network of reactions for the thermal atomic layer deposition of IrAl on itself. The slab was cut from the crystal at rev-vdW-DF2's lattice (a = 3.006 Å), and is 6.5 Å thick, with its lowest 50% of atoms held and Al and Ir outermost. In rev-vdW-DF2 it had the lowest surface energy, by only 1 to 3%, of 8 endings of 5 low-index faces that aren't polar, each in its smallest cell, at chemical potentials midway between those of the film's equilibria with its two neighbouring solids. In rev-vdW-DF2's tests of this slab with Cl, CO and an adatom, a finer k-mesh than the energies' moved an energy of adsorption by up to 0.04 eV (2.2%), a wider cell (where the site was the same) by 0.02 eV (1.0%), and more held layers by 0.08 eV (4.1%), where the percentages are of those energies' mean size.", "method": "Plane-wave PAW DFT in our DFT code. rev-vdW-DF2 made the structures and vibrations, from starts that learned potentials proposed, and r²SCAN+rVV10, optB88-vdW and RPBE are single points on those structures. optB88-vdW is close kin to rev-vdW-DF2, so their agreement shows little. RPBE has no dispersion, so it binds large fragments too weakly, to the slab and to each other. A star marks what is adsorbed. Energies are electronic, with no zero-point energy unless they say so. PET-MAD ran with D3 dispersion. The slab is Al32Ir32, with its lowest 32 atoms held, in a cell of 1.02 nm² by 27.5 Å, with a dipole correction. Its k-mesh is 2×2 shifted for structures and 3×3 for energies, which are extrapolated from a Gaussian smearing of 0.2 eV. Each energy had a search for lower electronic states. rev-vdW-DF2's also tested for a magnet, and the other methods have spin only where it found one. In a bond or a structure the slab's atoms are marked (s) and the layer's (l), and z is from the slab's highest atom under the layer alone. Atoms count as bonded within 1.22 times the sum of their covalent radii plus 0.1 Å, and hollows of different stacking aren't told apart. Wavenumbers are with the slab held still, so by the reduced mass the stretch of a bond to one of its atoms is too low, by up to about half where that atom is much the lighter. The layer is held still too, so the stretch of a heavy atom's bond to one of its light atoms can be several times too low. The layer serves as the surface. Its atoms stay near their places in the lowest arrangement found in which all touch the slab, and none of the slab's moves by over about 1.8 Å. Each energy is taken against that layer alone. Whatever the equation names is added to the whole layer. Whether such a layer would form, or last at a process's temperature, isn't tested here. Each reactant and product is at its lowest found, in a cell of its own with the whole layer.", "the_layer_alone_in_rev-vdW-DF2": {"copies_by_their_bonds": {"Ir to 1 Al and 2 Ir": 4, "Ir to 2 Al and 2 Ir": 4, "Ir to 2 Al and 1 Ir": 4, "Ir to 1 Al and 1 Ir": 4}, "contacts_of_bonding_length_between_copies": {"Ir–Ir": 44}}, "search": "The learned potential PET-MAD began 18 scans and 40 guesses with the bonds half made, and refined the lowest. DFT tried 2 of its lowest paths, and a lower one may exist. Moves between sites are taken to be faster than the step.", "known_errors": ["Against 15 barriers of small molecules on Ru, Rh, Ir and NiAl, derived from measurements (three are those of functionals that match molecular beams, one of them RPBE), the mean absolute error was 0.41 eV (46% of the mean size) in rev-vdW-DF2, 0.50 (55%) in r²SCAN+rVV10, 0.35 (39%) in optB88-vdW and 0.16 (18%) in RPBE. On average rev-vdW-DF2 put the 7 from the gas 0.56 eV (77%) too low, the 5 splittings on the surface 0.29 eV (31%) too low and the 3 recombinations 0.28 eV (22%) too high. In rev-vdW-DF2, 29 differences between them of over 0.2 eV (0.87 on average) were 58% off, and 86% had the right sign. So rev-vdW-DF2 missed our pass mark (0.2 eV and 25%, with differences under 50% off and 85% right in sign). RPBE met it. Trends between faces are barely tested. No measured case had a halogen, a precursor or a large ligand, or was on Mo or a silicide.", "In all 26 whole reactions that were checked against tabulated enthalpies (of metal halides, carbonyls and RuO₄), all four methods put the way from the gaseous precursor to the film too far uphill, by a mean 1.6 to 1.9 eV a molecule (47% to 57% of the mean size). Their spread doesn't show this error, and how it's shared among the steps is unknown.", "That check is of clean faces. Among spectators only two values were checked, water's binding among O on Ru and CO's barrier to burning among O on Rh (with 0.44 of a layer, against the measured 0.5), and the mean absolute error was 0.18 eV (20% of the mean size) in rev-vdW-DF2, 0.33 (37%) in r²SCAN+rVV10, 0.18 (21%) in optB88-vdW and 0.27 (30%) in RPBE. These are too few for a pass.", "A lower arrangement may exist. A fragment that is no step's reactant has seldom had such a start.", "Of 161 random states and tops on covered faces, a search twice as long from another seed found one lower by over 0.1 eV for 29 (18%), by 1.12 eV at most, and only a higher one for 25. It found one for 1 of the 2 that had none.", "In 14 random cases with no spin in the narrower cells, VASP's r²SCAN+rVV10 gave the saddles' heights over their two ends within 0.008 eV of this program's on average (1.0% of their mean size), and 0.04 eV at worst."], "outcome": "The top is a saddle that was converged on DFT's forces, with a negative curvature along its mode. DFT relaxations from its two sides gave the structures before and after it. Those could stop at 0.05 eV/Å, so either may be a shelf and no true minimum.", "top_above_the_reactants_eV": {"covered": {"rev-vdW-DF2": 0.39, "r²SCAN+rVV10": 0.4, "optB88-vdW": 0.45, "RPBE": 0.45, "range": "0.06 eV, 14% of their mean size (0.06 eV without RPBE)"}}, "top_above_the_free_molecule_eV": {"covered": {"rev-vdW-DF2": -2.95, "r²SCAN+rVV10": -3.37, "optB88-vdW": -2.85, "RPBE": -1.96, "range": "1.41 eV, 51% of their mean size (0.52 eV without RPBE)", "signs": "agree"}, "clean": {"rev-vdW-DF2": -2.49, "r²SCAN+rVV10": -2.95, "optB88-vdW": -2.36, "RPBE": -1.63}}, "top_above_the_products_eV": {"covered": {"rev-vdW-DF2": 1.13, "r²SCAN+rVV10": 1.08, "optB88-vdW": 1.22, "RPBE": 1.31, "range": "0.23 eV, 19% of their mean size (0.14 eV without RPBE)"}, "clean": {"rev-vdW-DF2": 0.71, "r²SCAN+rVV10": 0.71, "optB88-vdW": 0.68, "RPBE": 0.83}}, "reaction_energy_eV": {"covered": {"rev-vdW-DF2": -0.74, "r²SCAN+rVV10": -0.68, "optB88-vdW": -0.77, "RPBE": -0.86, "range": "0.18 eV, 24% of their mean size (0.09 eV without RPBE)", "signs": "agree"}}, "rise_of_the_top_from_the_clean_face_eV": {"rev-vdW-DF2": -0.46, "r²SCAN+rVV10": -0.43, "optB88-vdW": -0.49, "RPBE": -0.33, "range": "0.16 eV, 37% of their mean size (0.06 eV without RPBE)", "signs": "agree"}, "rates": {"about": "By transition-state theory, at kT/h over the highest in free energy of the top and the two sides, with no tunnelling, diffusion or count of equivalent paths. Where two fragments meet, a constant is per site, and is to be multiplied by both coverages. The adsorbate's atoms vibrate harmonically on a rigid slab, with imaginary modes and those under 50 cm⁻¹ raised to that, which understates the entropy of what is loosely bound. They leave out the layer's own vibrations and the entropy of its arrangements.", "°C": [200, 300, 400], "forward": {"rev-vdW-DF2_zero_point_change_to_the_top_eV": -0.11, "rev-vdW-DF2_prefactor_over_the_top_at_300_°C_per_s": "2.7e+12", "log10_rate_constant_per_s": {"rev-vdW-DF2": [9.4, 10.0, 10.4], "r²SCAN+rVV10": [9.3, 9.9, 10.3], "optB88-vdW": [8.7, 9.4, 9.9], "RPBE": [8.8, 9.4, 9.9], "range": [0.7, 0.6, 0.5], "range_without_RPBE": [0.7, 0.6, 0.5]}}, "backward": {"rev-vdW-DF2_zero_point_change_to_the_top_eV": -0.08, "rev-vdW-DF2_prefactor_over_the_top_at_300_°C_per_s": "3.2e+11", "log10_rate_constant_per_s": {"rev-vdW-DF2": [0.4, 2.4, 3.7], "r²SCAN+rVV10": [0.9, 2.7, 4.0], "optB88-vdW": [-0.6, 1.5, 3.0], "RPBE": [-1.5, 0.8, 2.4], "range": [2.4, 1.9, 1.6], "range_without_RPBE": [1.5, 1.2, 1.0]}}, "from_the_gas": {"about": "Of an ideal gas that is trapped at every collision, and then either leaves or takes this step, on 15 sites a nm².", "collisions_per_site_and_s_at_10_Pa": [11000.0, 9600.0, 8900.0], "log10_chance_per_collision": {"rev-vdW-DF2": [0.0, 0.0, 0.0], "r²SCAN+rVV10": [0.0, 0.0, 0.0], "optB88-vdW": [0.0, 0.0, 0.0], "RPBE": [0.0, 0.0, 0.0], "range": [0.0, 0.0, 0.0], "range_without_RPBE": [0.0, 0.0, 0.0]}}}, "in_rev-vdW-DF2": {"apart": {"AlH(CH3)2*": "Al to 3 Ir; C to 1 Ir; H to 1 Ir", "AlH(CH3)*": "Al to 4 Ir; H to 1 Ir", "CH3*": "C to 1 Ir"}, "along_the_path": {"before": {"eV_against_the_top_on_the_structures_mesh": -0.1, "parting_Al1–C2_Å": 2.51, "bonded": "Al to 3 Ir; C to 1 Ir; H to 1 Ir"}, "top": {"eV_against_the_top_on_the_structures_mesh": 0.0, "parting_Al1–C2_Å": 3.08, "bonded": "Al to 3 Ir; C to 2 Ir; H to 1 Ir (×2)"}, "after": {"eV_against_the_top_on_the_structures_mesh": -0.57, "parting_Al1–C2_Å": 3.08, "bonded": "Al to 3 Ir; C to 3 Ir; H to 1 Ir (×3)"}}, "at_the_top": {"bonds_to_the_slab_Å": {"Al1–Ir(l)": [2.46, 2.47, 2.52], "C2–Ir(l)": [2.11, 2.21], "H3–Ir(l)": [1.67], "H10–Ir(l)": [1.63]}, "own_bonds_Å": {"C2–H3": 1.37, "Al1–C6": 1.95, "Al1–H10": 2.0}, "bader_charge_e": 1.05, "bader_charges_e": {"Al1": 2.13, "C2": -0.27, "C6": -0.73}, "work_function_eV": {"the_layer_alone": 5.6, "with_it": 4.8}, "wavenumbers_cm-1": "321i 68 75 85 156 185 215 279 360 379 430 616 639 649 662 707 710 1052 1116 1171 1355 1394 1399 1905 1963 2904 2937 2967 3015 3019", "structure_Å": "Al1 0.00 0.00 4.20; C2 0.91 2.93 3.92; H3 1.27 4.25 3.95; H4 0.08 3.15 4.61; H5 1.76 2.50 4.49; C6 -0.34 0.17 6.12; H7 -0.64 -0.80 6.54; H8 -1.14 0.89 6.31; H9 0.56 0.50 6.66; H10 1.87 -0.70 4.10; Ir(l) 0.10 1.74 2.38; Ir(l) -1.25 -0.62 2.17; Ir(l) 1.54 -0.90 2.51; Ir(l) 1.51 4.29 2.30"}}, "notes": ["Past the top further bonds part, to give AlH(CH3)* + CH2* + H*, so the path doesn't end at the equation's products."], "doubts": ["Some of these results are doubtful; see the notes after them."], "notes_on_the_results": {"doubts": ["AlH(CH3)2* has a pose 0.18 eV lower in rev-vdW-DF2 that counts as broken, though its Al–H distance is only 2.24 Å, so its energy depends on where a bond is taken to end.", "AlH(CH3)2* is 0.22 eV higher in rev-vdW-DF2 in the lowest pose found with no bond past the usual limit.", "In rev-vdW-DF2 2 of 5 starts of AlH(CH3)2* didn't stay as they were. The lowest of those became Al(CH3)2* + H*, 0.18 eV below the given state, which may be short-lived.", "On PET-MAD 107 of 112 starts of AlH(CH3)2* broke up, so it may split as it lands. Its state is only the lowest that stayed whole.", "AlH(CH3)* is 0.24 eV higher in rev-vdW-DF2 in the lowest pose found with no bond past the usual limit.", "In rev-vdW-DF2 1 of 4 starts of AlH(CH3)* didn't stay as they were. The lowest of those became Al(CH3)* + H*, 0.22 eV above the given state, which may be short-lived.", "AlH(CH3)* on the clean face is 0.80 eV higher in rev-vdW-DF2 in the lowest pose found with no bond past the usual limit.", "In rev-vdW-DF2 1 of 5 starts of CH3* didn't stay as they were. The lowest of those became CH2* + H*, 0.34 eV below the given state, which may be short-lived."]}, "run_times": ["a search for a fragment's layers with the learned potential PET-MAD (84 atoms): 1,103 s on 16 vCPUs (AMD EPYC).", "anneals by molecular dynamics, and relaxations with a learned potential, and not DFT (80 atoms): 140 s on one shared H100.", "relaxations with a learned potential, and not DFT (80 atoms): 1 s on one shared H100.", "rev-vdW-DF2 relaxation of a slab in our DFT code, 3 runs (80 atoms): 116 to 182 s each on 16 vCPUs (AMD EPYC, Intel Xeon).", "rev-vdW-DF2 single point on a slab in our DFT code, with a search for lower electronic states, 4 runs (80 to 90 atoms): 33 to 814 s each on 16 vCPUs (AMD EPYC, Intel Xeon).", "a search for a fragment's poses with the learned potential PET-MAD (90 atoms): 1,167 s on 16 vCPUs (Intel Xeon).", "a search for a step's saddles with the learned potential PET-MAD (90 atoms): 642 s on 16 vCPUs (AMD EPYC).", "rev-vdW-DF2 search for a saddle and its ends in our DFT code, with the learned potential PET-MAD choosing the steps (90 atoms): 2,916 s on 16 vCPUs (Intel Xeon).", "r²SCAN+rVV10 single point on a slab in our DFT code, with a search for lower electronic states, 2 runs (80 to 90 atoms): 152 to 196 s each on 16 vCPUs (AMD EPYC, Intel Xeon).", "optB88-vdW single point on a slab in our DFT code, with a search for lower electronic states, 2 runs (80 to 90 atoms): 52 to 67 s each on 16 vCPUs (AMD EPYC, Intel Xeon).", "RPBE single point on a slab in our DFT code, with a search for lower electronic states, 2 runs (80 to 90 atoms): 55 to 66 s each on 16 vCPUs (Intel Xeon).", "rev-vdW-DF2 force constants of an adsorbate by finite differences in our DFT code, 2 runs (90 atoms): 508 to 1,245 s each on 16 vCPUs (AMD EPYC, Intel Xeon)."]}